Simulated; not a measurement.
{"formula": "Pt", "space_group": "P6_3/mmc", "property": "electric field gradients and quadrupole couplings", "method": {"name": "r²SCAN", "program": "dft", "known_error": "These runs use's own PAW data, which differ from the ground state's."}, "notes": ["The gradients are for atoms at rest. Vzz is the tensor's principal value of largest size.", "Spin–orbit coupling is left out, which can move the gradients at and beside Pt. In our tests it moved some heavy elements' by next to nothing, and Bi's in Bi₂Se₃ by over half.", "We haven't compared a gradient at Pt with measurement, so the known error doesn't cover it."], "caution": "The crystal's structure or ground state is in some doubt; see the notes after the results.", "structure": {"cell": {"a": 2.734, "c": 4.76}, "sites": [["Pt", "2c", "1/3", "2/3", 0.25]], "relaxed_in": "r²SCAN", "starting_structure": "a calculated one from the Alexandria database"}, "values": {"sites": {"Pt": {"Vzz_1e21_V_per_m2": -4.92, "asymmetry": 0.0, "Vzz_axis": "along c"}}}, "ground_state": {"method": "r²SCAN", "program": "dft", "energy_above_hull_meV_per_atom": 62, "magnetic_order": "none"}, "notes_on_the_results": {"notes": ["By Löwdin's projections in the DFT code, Pt's d orbitals hold 8.94 electrons, and dxy + dx²−y² − (dxz + dyz)/2 − dz² is −0.15, with z along the axis of Vzz. These counts move charge from anions to cations, so they compare only between sites with like neighbours, and to about 0.03 electron. A positive imbalance makes Vzz more positive, but uneven p orbitals, which aren't counted, often outweigh it.", "The gradient at Pt is what is left of large parts that cancel.", "The remaining notes are on the crystal's structure and ground state.", "Another structure of this formula, a measured one (COD 4334349) in space group Fm-3m, lies 61 meV per atom below the crystal."]}, "run_times": {"this_property": ["r²SCAN single point with electric field gradients (2 atoms, 40,344 k-points): 32 s on 4 vCPUs (Intel Xeon).", "r²SCAN single point with electric field gradients on a coarser k-mesh as a check (2 atoms, 15,300 k-points): 19 s on 4 vCPUs (Intel Xeon).", "r²SCAN single point (2 atoms, 8,064 k-points): 9 s on 4 vCPUs (AMD EPYC).", "Together these used 4.0 vCPU-minutes."]}}